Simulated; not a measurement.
{"film": "amorphous Na₂Si₂O₅", "guest": "Sr", "method": "Plane-wave PAW DFT in our DFT code, at Γ, in fixed periodic cells with one added atom of the guest. Many starts were proposed by a learned potential, and r²SCAN found every structure here, with a cutoff of 330 eV, coarse grids and a held total spin. Energies are single points at those structures, with a free spin and the program's search for lower electronic states, in r²SCAN, r²SCAN+rVV10 and PBEsol at 570 eV, and in HSE06 and DD-PBE0 at 510 eV. (The cutoffs are smooth, and the program's warnings quote their upper ends, 10% higher.) Another method may prefer another site, spin or path than r²SCAN's. DD-PBE0 is PBE0 with 1/ε∞ of exact exchange, here 0.44. A full shell with a wide gap was tested for a magnetic state only in r²SCAN. There is no spin–orbit coupling, and no thermal or zero-point term. A cell's highest filled and lowest empty Kohn–Sham levels are given where they lie at the guest, shifted for its images, which can put them outside the gap.", "cells": "The film is modelled by 6 periodic cells, with no surface, which were chosen from 8 for a low energy, a wide gap and few dangling bonds. First the learned potential PET-MAD-S 1.6 quenched them from the melt at a median rate of about 70 K/ps, with springs to keep hot anions from pairing. r²SCAN, in an earlier build of our DFT code, then aged each by keeping whichever of over 100 local disturbances lowered it, and r²SCAN+rVV10 relaxed it to zero stress. This record uses 2 of them.", "check_against_measurements": "We found no measured energy of solution or charge level to check these against. Ten ions' bonds in silica, two silicate glasses and As₂Se₃ were a mean of 3.7% from those in X-ray absorption, and mostly too long, which missed our mark of 3%. The measured ions have compensating charges nearby, which these lack, and six are in a glass of another composition.", "known_errors": "Cells scatter by a median 0.14 eV, and in 10 trials another seed's first search moved the stablest energy by a mean of 0.15 eV (each about 6% of a typical one), and at worst by 0.65 eV. In cells four times as large, 9 energies at charge +1 moved by a mean of 0.02 eV (about 1%), 16 at +2 by 0.10 eV (2%), and 10 at higher charges by 0.25 eV (5%), and at worst by 0.53 eV. About a tenth of charged sites have a potential that is centred away from the guest, and can be further off. VASP's r²SCAN, at the same structures, differed from 21 energies of solution by a mean of 0.04 eV (1.5%). A search twice as hard found a site over 0.1 eV lower for 16 of 81 charges, and ended that much higher for 3. Real films have rarer and deeper sites, and other defects, than a few small cells do, and their density may differ.", "film_alone": {"atoms_in_a_cell": {"Na": 24, "O": 60, "Si": 24}, "density_g_per_cm3": 2.49, "r²SCAN_permittivity_at_Γ_as_a_median_of_three_cells": {"static": 5.92, "optical": 2.27}, "gap_at_Γ_eV": {"r²SCAN": 4.28, "r²SCAN+rVV10": 4.16, "PBEsol": 3.69, "HSE06": 5.36, "DD-PBE0": 8.0}}, "definitions": "An energy of solution is that of moving one atom from its own crystal (fcc Sr, relaxed in each semilocal method on a dense mesh), or from the vacuum, to the lowest site found in a cell. Any electrons go to or from the middle of that method's gap. A real contact sets another Fermi level, and each eV higher adds the charge × 1 eV, so a negative energy needn't mean that the metal dissolves. A charge is the whole cell's, and needn't be the guest's oxidation state. Its images are corrected by Kumagai and Oba's scheme. Charges from 0 to +2 were tried. A learned potential relaxed over 100 starts in a cell, in its voids and its bonds, and at each charge r²SCAN relaxed the lowest few and some others. In cell 1 r²SCAN also started from low sites found there for Ba, Tl and Bi. In cell 2 r²SCAN also started from low sites found there for Bi and Tl. The guest replaces no atom, so a slow reaction with the film could end lower. A charge has values only if r²SCAN leaves no loose electron, hole or spin in the film in at least half of the cells, though the film's own bonds may take up or give a pair of electrons. A level under 0 or over the gap lies in a band. Two of the film's atoms count as bonded up to 0.33 Å over their covalent radii's sum, unless both are Si, Ge, B or P and they share two or more N, O or C neighbours. A bond is listed as broken or made only if their distance also changes by over 0.5 Å, and a metal's contacts with metals, Si or Ge aren't listed.", "stablest_charge_at_mid-gap": {"r²SCAN": "+2", "r²SCAN+rVV10": "+2", "PBEsol": "+2", "HSE06": "+2", "DD-PBE0": "+2"}, "its_mean_energy_of_solution_eV": {"from_its_crystal": {"r²SCAN": -3.92, "r²SCAN+rVV10": -4.22, "PBEsol": -3.69}, "from_the_free_atom": {"r²SCAN": -5.75, "r²SCAN+rVV10": -6.2, "PBEsol": -5.5, "HSE06": -5.76, "DD-PBE0": -6.65}}, "mean_charge_levels_over_the_valence_edge_eV": {"r²SCAN": {"+2/0": 3.57}, "r²SCAN+rVV10": {"+2/0": 3.55}, "PBEsol": {"+2/0": 3.17}, "HSE06": {"+2/0": 4.43}, "DD-PBE0": {"+2/0": 6.21}}, "methods_agree_on": {"the_stablest_charge": true, "the_sign_from_its_crystal": true, "the_sign_from_the_free_atom": true}, "by_charge": {"0": {"mean_from_its_crystal_eV": {"r²SCAN+rVV10": -1.28, "PBEsol": -1.04}, "mean_from_the_free_atom_eV": {"r²SCAN+rVV10": -3.26, "PBEsol": -2.85, "HSE06": -2.26, "DD-PBE0": -2.23}, "r²SCAN_lowest_sites": {"cell 1": {"film's_bonds_changed": {"broken": {"Na–O": 8, "Si–O": 1}, "made": {"Na–O": 8}}, "neighbours_Å": "O 2.50, O 2.51, O 2.53, O 2.57, O 2.58, O 2.75, O 3.02, Na 3.08", "guest's_Bader_charge_e": 1.63, "cell's_moment_μB": 0, "atoms_within_3.6_Å_of_the_guest_xyz": "O -2.27 -0.05 1.04; O -1.92 0.99 -1.28; O 0.60 2.27 0.94; O 1.12 -2.31 0.11; O 0.29 -1.28 -2.22; O 0.28 -0.18 2.73; O 2.21 1.09 -1.76; Si -3.01 0.46 -0.26; Na -1.54 1.99 1.77; Si 0.91 -2.56 -1.48; Na 2.20 1.17 2.13; Na -1.31 0.29 -3.18; O 0.44 3.07 -1.66"}, "cell 2": {"from_its_crystal_eV": -1.2, "film's_bonds_changed": {"broken": {"Na–O": 19, "Si–O": 2}, "made": {"Na–O": 17, "Si–O": 1, "Si–Si": 1}}, "neighbours_Å": "O 2.40, O 2.42, O 2.54, O 2.62, O 2.71, O 2.95, Na 3.03, O 3.12", "guest's_Bader_charge_e": 1.64, "cell's_moment_μB": 0, "atoms_within_3.6_Å_of_the_guest_xyz": "O 1.59 -1.14 1.38; O -2.35 0.38 -0.40; O 1.32 -0.73 -2.05; O -0.59 -2.55 0.12; O -0.72 2.49 0.81; O 1.86 2.20 0.62; Na 1.67 -2.44 -0.67; Si 1.47 0.79 -2.56; O 0.05 1.47 -2.75; Na -1.53 2.45 -1.44; Si 2.64 2.06 -0.84; Si 0.67 3.15 1.25; O 3.40 0.54 -0.41; Si -3.21 -0.78 -1.09; Na -2.80 1.76 1.33"}}}, "+2": {"mean_from_its_crystal_eV": {"r²SCAN": -3.92, "r²SCAN+rVV10": -4.22, "PBEsol": -3.69}, "mean_from_the_free_atom_eV": {"r²SCAN": -5.75, "r²SCAN+rVV10": -6.2, "PBEsol": -5.5, "HSE06": -5.76, "DD-PBE0": -6.65}, "r²SCAN_lowest_sites": {"cell 1": {"from_its_crystal_eV": -3.91, "charge_correction_in_that_eV": 0.99, "film's_bonds_changed": {"broken": {"Na–O": 33, "Si–O": 1}, "made": {"Na–O": 33, "Si–O": 1}}, "neighbours_Å": "O 2.44, O 2.45, O 2.51, O 2.53, O 2.68, O 2.83", "guest's_Bader_charge_e": 1.68, "cell's_moment_μB": 0, "atoms_within_3.6_Å_of_the_guest_xyz": "O 0.97 1.27 1.85; O -2.35 -0.68 0.00; O -0.99 0.91 -2.12; O 1.70 -1.64 0.90; O 1.39 -0.90 -2.11; O 1.94 1.62 -1.29; Na -0.93 -1.36 -2.65; Si 1.86 0.58 -2.49; Na 1.99 2.88 0.56; Na 3.30 -1.17 -0.66"}, "cell 2": {"from_its_crystal_eV": -3.92, "charge_correction_in_that_eV": 0.88, "film's_bonds_changed": {"broken": {"Na–O": 19, "Si–O": 1}, "made": {"Na–O": 17, "Si–O": 1}}, "neighbours_Å": "O 2.42, O 2.44, O 2.51, O 2.54, O 2.66, O 2.69, Na 3.08", "guest's_Bader_charge_e": 1.66, "cell's_moment_μB": 0, "atoms_within_3.6_Å_of_the_guest_xyz": "O 1.53 -1.17 1.46; O -2.41 0.41 -0.05; O -0.29 2.15 1.26; O -0.70 -2.43 0.20; O 1.41 -0.99 -2.03; O -0.13 1.16 -2.42; Na 1.49 -2.65 -0.44; Si 0.83 0.08 -3.05; Na -1.80 2.46 -0.97; Si -3.28 -0.74 -0.72; Na -2.56 1.67 1.81"}}}}, "charges_with_no_value": {"+1": "In r²SCAN an electron lies in the film, away from the guest, in most or all of the cells."}, "doubts": ["Some of these results are doubtful; see the notes after them."], "notes_on_the_results": {"doubts": ["At charge 0 in cell 1, in r²SCAN, r²SCAN+rVV10 and PBEsol, an electron lies in the film, away from the guest."]}, "run_times": ["the guest's starting places, by geometry alone, 2 runs: 7 to 9 s each on 4 vCPUs (AMD EPYC 9755).", "relaxations with a learned potential, and not DFT, 12 runs (109 atoms): 7 to 52 s each on one shared H100.", "relaxations at each charge, in r²SCAN at the searches' cutoff, in our DFT code, 2 runs (109 atoms): 47 to 50 s each on one H100.", "relaxations at each charge, in r²SCAN at the searches' cutoff, in our DFT code, 6 runs (109 atoms): 28 to 164 s each on 4 vCPUs (AMD EPYC 9755).", "relaxations of the film with the guest taken out, in r²SCAN at the searches' cutoff, in our DFT code, 3 runs (108 atoms): 191 to 423 s each on 4 vCPUs (AMD EPYC 9755).", "single points in r²SCAN, with the search for lower states, in our DFT code, 3 runs (108 atoms): 102 to 129 s each on 8 vCPUs (AMD EPYC 9755).", "single points in r²SCAN, then r²SCAN+rVV10, then PBEsol, with the search for lower states, in our DFT code, 6 runs (108 to 109 atoms): 43 to 195 s each on 8 vCPUs (AMD EPYC, AMD EPYC 9755).", "single points in HSE06, then DD-PBE0, with the search for lower states, in our DFT code, 2 runs (108 atoms): 13 to 14 s each on one H200.", "single points in HSE06, then DD-PBE0, with the search for lower states, in our DFT code, 4 runs (109 atoms): 15 to 25 s each on one H100.", "the free atom in r²SCAN, in our DFT code (1 atoms): 42 s on 8 vCPUs (AMD EPYC).", "the free atom in r²SCAN+rVV10, in our DFT code (1 atoms): 44 s on 8 vCPUs (AMD EPYC).", "the free atom in PBEsol, in our DFT code (1 atoms): 8 s on 8 vCPUs (AMD EPYC).", "the free atom in HSE06, in our DFT code (1 atoms): 36 s on 8 vCPUs (AMD EPYC).", "the free atom in DD-PBE0, in our DFT code (1 atoms): 72 s on 8 vCPUs (AMD EPYC).", "the guest's own crystal, relaxed in r²SCAN, in our DFT code (1 atoms): 41 s on 8 vCPUs (AMD EPYC).", "the guest's own crystal, relaxed in r²SCAN+rVV10, in our DFT code (1 atoms): 44 s on 8 vCPUs (AMD EPYC).", "the guest's own crystal, relaxed in PBEsol, in our DFT code (1 atoms): 12 s on 8 vCPUs (AMD EPYC)."]}